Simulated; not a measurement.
{"formula": "NbVIr2", "space_group": "P4/mmm", "property": "altermagnetism and spin splitting", "method": {"name": "r²SCAN", "program": "dft", "known_error": "Its classing of a given order agreed with a second analysis for all 137 antiferromagnets in our tests, so it is as sure as the calculated order and structure."}, "notes": ["The values leave out spin–orbit coupling.", "The remaining notes are on the crystal's structure and ground state.", "r²SCAN can give a metal moments that are too large, or that the real one lacks, and can choose the wrong order."], "caution": "The crystal's structure or ground state is in some doubt; see the notes after the results.", "values": {"is_altermagnet": false, "largest_spin_moment_within_a_sphere_μB": 0.82}, "structure": {"cell": {"a": 2.827, "c": 7.396}, "sites": [["Nb", "1a", 0, 0, 0], ["V", "1b", 0, 0, 0.5], ["Ir", "2h", 0.5, 0.5, 0.2736]], "relaxed_in": "r²SCAN", "starting_structure": "a calculated one from the Alexandria database"}, "ground_state": {"method": "r²SCAN", "program": "dft", "energy_above_hull_meV_per_atom": 8, "magnetic_order": "antiferromagnetic"}, "notes_on_the_results": {"notes": ["In the calculated order, spins are opposed in 1/4 of the V–V pairs at 2.83 Å and in half at 4.00 Å. The real crystal's pattern can be another.", "It isn't an altermagnet, since a translation takes one spin's atoms to the other's, which makes the two spins' bands the same at every k-point. None of the orders that were searched is one.", "The remaining notes are on the crystal's structure and ground state.", "In its magnetic order, a distortion shifts atoms by up to 0.04 Å, which is averaged out in the structure that is given."]}}